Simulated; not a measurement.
{"formula": "MnPd7P2", "space_group": "I4/mmm", "property": "plasma frequency and Fermi velocity", "method": {"name": "r²SCAN", "program": "The DFT code and BoltzTraP2 26.3.1", "known_error": "In our tests on 28 metals, its plasma frequencies missed the measured ones by 13% in the median and were mostly too high, most of all in the magnets Fe and FeSn, at 1.7 and 2.6 times the measured."}, "notes": ["BoltzTraP2 interpolated the bands from 335 irreducible k-points. The sums over the Fermi surface are at 300 K, without spin–orbit coupling. The plasma frequency is Drude's, unscreened. All electrons are taken to have one mean free path λ, which isn't calculated. Correlations that make electrons heavier are left out.", "These are the figures of the magnetic order that is given, and can change much with that order.", "The remaining notes are on the crystal's structure and ground state.", "r²SCAN can give a metal moments that are too large, or that the real one lacks, and can choose the wrong order."], "structure": {"cell": {"a": 3.94, "c": 19.409}, "sites": [["Mn", "2a", 0, 0, 0], ["Pd", "2b", 0, 0, 0.5], ["Pd", "4d", 0, 0.5, 0.25], ["Pd", "8g", 0, 0.5, 0.1035], ["P", "4e", 0, 0, 0.3292]], "relaxed_in": "r²SCAN", "starting_structure": "a calculated one from the Alexandria database"}, "values": {"plasma_frequency_eV": 4.58, "rms_fermi_velocity_1e5_m_per_s": 5.47, "resistivity_times_mean_free_path_1e-16_ohm_m2": 15.3, "lowest_plasma_frequency_eV": 4.53, "highest_plasma_frequency_eV": 4.69, "resistivity_times_mean_free_path_along_best_axis_1e-16_ohm_m2": 15.0, "resistivity_times_mean_free_path_along_worst_axis_1e-16_ohm_m2": 16.0, "spin_polarisation_of_current_percent": 12}, "ground_state": {"method": "r²SCAN", "program": "dft", "energy_above_hull_meV_per_atom": 16, "magnetic_order": "ferromagnetic"}, "notes_on_the_results": {"notes": ["The plasma frequency is 4.53 eV in the ab plane and 4.69 along c, with a root mean square of 4.58.", "The resistivity times λ is 15.0 × 10⁻¹⁶ Ω m² in the ab plane and 16.0 along c, with a harmonic mean of 15.3.", "The mean plasma frequency is 3.43 eV for the majority spin and 3.04 eV for the minority spin, which add in squares. In these sums the two spins have 0.23 and 0.17 states per eV and atom, with root-mean-square velocities of 5.39 and 5.57 × 10⁵ m/s. With one relaxation time, the current's spin polarisation is 12%, in favour of the majority spin."]}, "run_times": {"this_property": ["r²SCAN single point with band energies, 5 runs (10 atoms, 784 k-points, spin-polarised): from 18 s (bands at 65 k-points) to 50 s (bands at 335 k-points) on 16 vCPUs (AMD EPYC), summing to 3.1 min.", "BoltzTraP2, band interpolation and Boltzmann transport, 3 runs (10 atoms, 11 bands): from 7 s (65 irreducible k-points) to 12 s (335 irreducible k-points) on 4 vCPUs (AMD EPYC), summing to 29 s.", "Together these used 51 vCPU-minutes."]}}